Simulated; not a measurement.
{"material": "amorphous SiO₂/largely crystalline HfO₂ with an oxide layer of 50% Ag and 50% Mg", "family": "dipole layers between amorphous silica and largely crystalline hafnia", "design": {"dopant": "Mg", "codopant": "Ag", "share": 50}, "added_cations_1e14_per_cm2": {"Ag": 3.63, "Mg": 3.63}, "method": "Learned potentials made this structure. NEP89 quenched the two films, and PET-MAD relaxed them, and then, with every mass set to 25 u, melted the middle of the stack at 5000 K, held it at 3200 K for 4.5 ps, cooled it to 1400 K in 9 ps and then to 100 K, and relaxed it. r²SCAN at 500 eV (PAW, Γ point, dipole correction) then relaxed it for up to 12 steps, towards 0.12 eV/Å. Atoms tagged 0 stayed where the potentials put them, and those tagged 2 moved as one body. The undoped stacks' and crystalline oxides' values were calculated beforehand in the DFT code, with the same PAW files. A threshold shift is the vacuum step of a blank, which is the same stack with a layer of HfO₂, less this stack's.", "check_against_measurements": "This method missed its check: for six elements, differences between mean shifts were 0.32 V off, where 0.25 was allowed and predicting no change gives 0.44. That supports a large change's direction, and not its size. The other quantities are unchecked. No measured shift was compared for Ag.", "limits": "There is no silicon channel, gate metal or fixed charge, and the layer was put at the interface by hand. The potentials have no explicit long-range electrostatics. PET-MAD's energies favour large dipoles more than r²SCAN's do, so it probably exaggerates differences between layers. The slab's free faces can set its gap. The melt's height is fixed by an assumed volume for each oxide, which the added thickness mostly repeats.", "note": "This is one small glass. Its step scatters from glass to glass by 0.6 to 1.2 V, depending on the layer, so only the mean of many is a prediction. A state's shares are as the DFT code divides it among the atoms, and another division would give other shares.", "zero_of_the_shifts": "The blank only adds HfO₂ to HfO₂, which should shift nothing, yet its vacuum step lies 0.26 ± 0.05 V from that of the stack with no layer, for an unknown cause. So the zero of these shifts is unsure by about that much, and those from the blank were mostly more negative than the measured ones.", "threshold_shift_of_all_cells_V": {"mean": -0.776, "standard_error": 0.081, "cells": 123, "mean_from_the_stack_with_no_layer": -0.506}, "r2SCAN": {"vacuum_step_hafnia_less_silica_eV": -1.25, "slab_gap_eV": 2.136, "highest_filled_state_shares": {"Si": 0.01, "O": 0.36, "Hf": 0.02, "Mg": 0.01, "Ag": 0.61}, "lowest_empty_state_shares": {"Si": 0.04, "O": 0.34, "Hf": 0.01, "Mg": 0.01, "Ag": 0.59}, "threshold_shift_V": -0.017, "largest_force_left_eV_per_angstrom": 0.102, "dopants": {"Ag": {"effective_coordination_number": 2.36, "oxygen_bond_angstrom": 2.278, "share_of_its_oxygens_on_Si": 0.67, "share_of_its_oxygens_on_Hf": 0.44}, "Mg": {"effective_coordination_number": 4.52, "oxygen_bond_angstrom": 2.053, "share_of_its_oxygens_on_Si": 0.5, "share_of_its_oxygens_on_Hf": 0.5}}, "Si_O_Si_bridges": 43, "oxygens_on_one_Si": 10, "O_O_bonds": 0}, "structure_from_the_learned_potentials": {"cell_angstrom": [10.5, 10.5, 28.0], "elements": "Si O Si O O O O O O Si O O Si O O O Si O O O Si O O O Si O O O O O Si O Si Si Si Si Si Si O O O O O Si Si O O O Si O O Si O Si Si O O Si O Si O O O O Si O O O O O Si O O O O Hf O O O O Hf O O Hf O Hf Hf O O O O O Hf O Hf O Hf O Hf Hf Hf O Hf O Hf O Hf O Hf O O Hf O O Hf O Hf O O O O O O Hf Hf Hf Hf O O O O Hf O O O O O O O O O Hf O O Mg Ag Ag O O Mg O Ag O O Mg Ag O Mg", "tags": "11010110011110111000000011111010111100011100100100101001100110111001000112222112122212121111211211121212221122211211221112111221122222221111221211111111111111", "positions_angstrom": [[10.146, 2.725, 10.457], [10.379, 1.766, 11.75], [9.562, 9.841, 6.389], [1.028, 6.489, 10.457], [8.583, 8.67, 5.781], [2.506, 8.767, 10.232], [1.702, 1.672, 13.757], [3.155, 3.699, 7.944], [9.185, 4.072, 5.684], [2.072, 7.519, 11.201], [5.23, 10.387, 11.489], [1.298, 7.801, 12.626], [6.403, 8.215, 9.356], [2.905, 9.26, 7.676], [4.983, 8.876, 9.02], [6.12, 2.245, 10.332], [3.507, 9.556, 9.156], [1.441, 1.63, 7.379], [7.373, 2.01, 5.863], [2.531, 6.176, 7.394], [7.741, 3.559, 6.315], [5.068, 5.57, 7.673], [2.299, 7.861, 5.453], [6.284, 1.317, 8.135], [4.734, 1.292, 10.783], [3.975, 2.22, 11.784], [8.733, 6.444, 9.897], [5.534, 5.407, 12.189], [0.126, 6.051, 14.439], [8.574, 0.166, 7.405], [10.418, 7.209, 13.312], [7.752, 3.458, 7.97], [6.528, 9.561, 12.018], [7.228, 2.335, 9.1], [4.738, 6.058, 10.971], [9.616, 9.665, 14.818], [7.122, 0.737, 6.878], [2.515, 6.272, 5.776], [0.587, 4.054, 7.399], [6.272, 8.093, 12.678], [9.499, 8.465, 13.713], [3.759, 5.404, 9.835], [2.121, 0.061, 5.475], [1.067, 1.28, 5.81], [9.978, 5.9, 10.676], [4.037, 5.784, 5.299], [10.129, 0.573, 5.476], [3.773, 0.617, 9.577], [3.575, 5.255, 8.228], [0.416, 9.106, 6.9], [5.96, 6.821, 10.136], [7.108, 8.424, 6.479], [1.029, 2.736, 9.581], [5.492, 5.781, 6.113], [1.964, 9.177, 6.35], [9.494, 6.449, 12.206], [7.237, 8.999, 10.552], [1.657, 3.068, 8.116], [7.347, 8.009, 8.039], [0.16, 1.813, 13.373], [7.34, 0.033, 12.989], [6.373, 9.893, 6.32], [3.592, 7.027, 11.73], [9.813, 0.635, 14.142], [9.965, 4.525, 14.802], [0.985, 2.749, 5.101], [1.237, 5.369, 5.228], [8.698, 2.153, 9.851], [6.233, 7.219, 5.847], [6.572, 4.59, 5.787], [0.334, 4.105, 5.798], [9.977, 4.285, 10.837], [0.467, 9.257, 15.631], [2.43, 8.333, 21.078], [0.668, 3.399, 22.893], [4.179, 7.219, 21.365], [5.925, 5.812, 20.879], [0.48, 9.797, 18.543], [4.172, 1.726, 19.136], [7.684, 0.592, 22.83], [5.872, 0.239, 18.734], [4.175, 3.403, 22.892], [0.674, 0.59, 22.836], [4.173, 1.968, 21.367], [0.624, 4.108, 15.904], [0.679, 7.216, 21.372], [9.409, 5.854, 18.778], [7.671, 3.402, 22.889], [2.406, 4.708, 13.522], [6.138, 6.852, 17.054], [2.71, 9.111, 17.355], [2.163, 6.639, 16.928], [9.422, 4.552, 22.466], [7.606, 1.717, 19.26], [2.702, 4.996, 15.34], [2.418, 0.556, 20.881], [9.386, 0.635, 18.791], [0.77, 7.052, 19.208], [6.085, 5.678, 18.675], [2.421, 4.551, 22.467], [2.556, 0.158, 18.78], [5.923, 3.084, 21.071], [0.839, 8.256, 17.289], [4.172, 5.843, 22.833], [0.669, 1.966, 21.364], [4.186, 8.651, 22.893], [7.599, 8.309, 17.316], [9.451, 7.246, 17.269], [5.924, 4.553, 22.461], [7.679, 8.652, 22.891], [5.93, 8.336, 21.07], [4.26, 7.979, 16.567], [0.462, 4.516, 18.725], [9.422, 5.812, 20.886], [2.304, 5.692, 18.75], [4.163, 6.518, 19.044], [9.432, 9.804, 22.462], [9.433, 8.334, 21.078], [0.71, 1.734, 19.29], [9.482, 2.03, 17.332], [7.845, 9.758, 18.671], [0.684, 8.649, 22.899], [4.249, 8.922, 14.845], [4.228, 2.64, 17.17], [0.841, 2.876, 17.562], [7.675, 1.968, 21.36], [5.932, 9.801, 22.462], [7.667, 7.067, 19.225], [4.243, 9.724, 19.26], [5.927, 0.559, 20.879], [7.67, 5.844, 22.838], [7.679, 7.219, 21.366], [4.176, 0.592, 22.835], [2.42, 3.08, 21.081], [9.428, 0.559, 20.875], [2.416, 5.808, 20.883], [3.83, 3.284, 15.294], [4.156, 6.379, 15.205], [2.734, 4.083, 17.622], [2.379, 1.502, 17.213], [0.673, 5.841, 22.843], [2.431, 9.801, 22.467], [7.943, 4.618, 18.43], [9.422, 3.086, 21.073], [7.436, 2.901, 17.639], [6.174, 0.202, 14.988], [6.901, 4.833, 13.784], [5.924, 1.481, 17.035], [8.43, 4.651, 15.241], [3.142, 2.934, 13.301], [10.023, 3.293, 13.717], [7.569, 2.188, 12.58], [5.533, 3.999, 17.825], [5.773, 9.293, 17.186], [4.633, 7.396, 13.557], [2.84, 10.47, 14.429], [8.356, 9.507, 15.839], [7.572, 6.956, 11.469]]}, "structure_after_r2SCAN": {"cell_angstrom": [10.5, 10.5, 28.0], "elements": "Si O Si O O O O O O Si O O Si O O O Si O O O Si O O O Si O O O O O Si O Si Si Si Si Si Si O O O O O Si Si O O O Si O O Si O Si Si O O Si O Si O O O O Si O O O O O Si O O O O Hf O O O O Hf O O Hf O Hf Hf O O O O O Hf O Hf O Hf O Hf Hf Hf O Hf O Hf O Hf O Hf O O Hf O O Hf O Hf O O O O O O Hf Hf Hf Hf O O O O Hf O O O O O O O O O Hf O O Mg Ag Ag O O Mg O Ag O O Mg Ag O Mg", "tags": "11010110011110111000000011111010111100011100100100101001100110111001000112222112122212121111211211121212221122211211221112111221122222221111221211111111111111", "positions_angstrom": [[10.129, 2.888, 10.383], [10.413, 2.052, 11.721], [9.562, 9.841, 6.389], [1.19, 6.573, 10.396], [8.583, 8.67, 5.781], [2.538, 8.908, 10.224], [1.795, 2.213, 13.694], [3.155, 3.699, 7.944], [9.185, 4.072, 5.684], [2.198, 7.618, 11.158], [5.257, 10.501, 11.46], [1.437, 7.941, 12.567], [6.407, 8.277, 9.326], [2.905, 9.26, 7.676], [4.977, 8.897, 9.007], [6.105, 2.332, 10.292], [3.527, 9.629, 9.124], [1.441, 1.63, 7.379], [7.373, 2.01, 5.863], [2.531, 6.176, 7.394], [7.741, 3.559, 6.315], [5.068, 5.57, 7.673], [2.299, 7.861, 5.453], [6.284, 1.317, 8.135], [4.725, 1.387, 10.734], [3.942, 2.325, 11.706], [8.93, 6.744, 9.731], [5.526, 5.295, 12.129], [-0.097, 6.467, 14.385], [8.574, 0.166, 7.405], [10.467, 7.515, 13.156], [7.752, 3.458, 7.97], [6.649, 9.769, 11.888], [7.226, 2.354, 9.089], [4.829, 6.097, 10.953], [9.794, 10.047, 14.505], [7.122, 0.737, 6.878], [2.515, 6.272, 5.776], [0.587, 4.054, 7.399], [6.471, 8.304, 12.589], [9.644, 8.892, 13.344], [3.813, 5.463, 9.826], [2.121, 0.061, 5.475], [1.067, 1.28, 5.81], [10.103, 6.086, 10.529], [4.037, 5.784, 5.299], [10.129, 0.573, 5.476], [3.807, 0.694, 9.512], [3.575, 5.255, 8.228], [0.416, 9.106, 6.9], [6.078, 6.887, 10.168], [7.108, 8.424, 6.479], [1.041, 2.788, 9.572], [5.492, 5.781, 6.113], [1.964, 9.177, 6.35], [9.622, 6.664, 12.05], [7.274, 9.172, 10.412], [1.657, 3.068, 8.116], [7.347, 8.009, 8.039], [0.255, 2.264, 13.293], [7.514, 0.303, 12.731], [6.373, 9.893, 6.32], [3.756, 7.201, 11.636], [9.907, 1.087, 14.033], [10.006, 4.883, 14.73], [0.985, 2.749, 5.101], [1.237, 5.369, 5.228], [8.693, 2.222, 9.854], [6.233, 7.219, 5.847], [6.572, 4.59, 5.787], [0.334, 4.105, 5.798], [9.958, 4.473, 10.63], [0.675, 9.632, 15.259], [2.744, 8.961, 20.748], [0.981, 4.028, 22.564], [4.493, 7.847, 21.035], [6.239, 6.441, 20.55], [0.75, 10.39, 18.193], [4.508, 2.351, 18.803], [7.998, 1.221, 22.5], [6.201, 0.856, 18.415], [4.489, 4.032, 22.562], [0.988, 1.219, 22.506], [4.487, 2.596, 21.037], [0.828, 4.602, 15.671], [0.993, 7.845, 21.042], [9.718, 6.407, 18.483], [7.985, 4.03, 22.56], [2.473, 5.223, 13.323], [6.453, 7.38, 16.733], [2.983, 9.602, 17.123], [2.339, 7.14, 16.606], [9.736, 5.18, 22.137], [7.914, 2.345, 18.899], [2.93, 5.508, 15.113], [2.732, 1.184, 20.552], [9.667, 1.235, 18.472], [1.073, 7.645, 18.9], [6.394, 6.222, 18.357], [2.735, 5.179, 22.137], [2.853, 0.716, 18.471], [6.237, 3.712, 20.742], [1.095, 8.803, 16.992], [4.486, 6.471, 22.503], [0.983, 2.594, 21.035], [4.5, 9.28, 22.564], [7.864, 8.837, 17.063], [9.727, 7.792, 16.996], [6.238, 5.181, 22.131], [7.993, 9.28, 22.561], [6.244, 8.964, 20.74], [4.556, 8.511, 16.344], [0.782, 5.084, 18.435], [9.736, 6.44, 20.556], [2.588, 6.266, 18.427], [4.458, 7.114, 18.649], [9.746, 10.432, 22.133], [9.747, 8.962, 20.748], [1.024, 2.307, 18.985], [9.839, 2.581, 16.995], [8.147, 10.363, 18.344], [0.998, 9.277, 22.569], [4.458, 9.451, 14.626], [4.563, 3.202, 16.842], [1.189, 3.413, 17.289], [7.989, 2.596, 21.031], [6.246, 10.429, 22.132], [7.957, 7.65, 18.916], [4.556, 10.356, 18.964], [6.241, 1.188, 20.55], [7.984, 6.473, 22.509], [7.993, 7.847, 21.036], [4.49, 1.221, 22.505], [2.734, 3.708, 20.752], [9.742, 1.187, 20.545], [2.73, 6.436, 20.554], [4.098, 3.823, 14.968], [4.388, 6.878, 14.992], [3.042, 4.641, 17.3], [2.714, 2.039, 16.903], [0.987, 6.469, 22.514], [2.745, 10.43, 22.137], [8.237, 5.186, 18.202], [9.735, 3.714, 20.743], [7.862, 3.572, 17.105], [6.508, 0.851, 14.713], [6.865, 4.97, 13.836], [6.239, 2.035, 16.658], [8.494, 4.75, 15.327], [3.249, 3.427, 13.078], [10.079, 3.742, 13.564], [7.479, 2.51, 12.533], [5.854, 4.595, 17.413], [6.044, 9.835, 16.937], [4.722, 7.924, 13.379], [3.065, 11.029, 14.226], [8.541, 9.897, 15.509], [7.801, 7.255, 11.332]]}, "run_times": ["melt and quench of 2 cells with the learned potential PET-MAD, 64 runs (158 atoms): 2,712 to 5,168 s each on 4 vCPUs (AMD EPYC, Intel Xeon).", "r²SCAN relaxation, 124 runs (158 atoms): 103 to 993 s each on 16 vCPUs (AMD EPYC, Intel Xeon).", "HSE06 single point, 3 runs (158 atoms): 887 to 1,082 s each on 16 vCPUs (Intel Xeon)."]}